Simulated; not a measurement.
{"formula": "K2YbHgF6", "space_group": "C2", "property": "plasma frequency and Fermi velocity", "method": {"name": "r²SCAN", "program": "The DFT code and BoltzTraP2 26.3.1", "known_error": "In our tests on 28 metals, its plasma frequencies missed the measured ones by 13% in the median and were mostly too high, most of all in the magnets Fe and FeSn, at 1.7 and 2.6 times the measured."}, "notes": ["BoltzTraP2 interpolated the bands from 1576 irreducible k-points. The sums over the Fermi surface are at 300 K, without spin–orbit coupling. The plasma frequency is Drude's, unscreened. All electrons are taken to have one mean free path λ, which isn't calculated. Correlations that make electrons heavier are left out.", "These are the figures of the magnetic order that is given, and can change much with that order.", "The remaining notes are on the crystal's structure and ground state.", "r²SCAN binds trivalent Yb too weakly, by about 0.6 eV for each Yb atom beyond its usual error, and divalent YbCl₂ by 0.4, in our tests against measurement. It also puts Yb's filled 4f levels too high, which narrows the gap of a compound of divalent Yb or closes it.", "r²SCAN can give a metal moments that are too large, or that the real one lacks, and can choose the wrong order."], "caution": "Some of these results are doubtful; see the notes after them.", "values": {"plasma_frequency_eV": 0.24, "rms_fermi_velocity_1e5_m_per_s": 0.71, "resistivity_times_mean_free_path_1e-16_ohm_m2": 741, "lowest_plasma_frequency_eV": 0.17, "highest_plasma_frequency_eV": 0.3, "resistivity_times_mean_free_path_along_best_axis_1e-16_ohm_m2": 492, "resistivity_times_mean_free_path_along_worst_axis_1e-16_ohm_m2": null, "spin_polarisation_of_current_percent": 76}, "structure": {"cell": {"a": 10.939, "b": 6.323, "c": 6.439, "beta": 124.96}, "sites": [["K", "4c", 0.2495, 0, 0.2305], ["Yb", "2a", 0, 0.5218, 0], ["Hg", "2b", 0, 0.0158, 0.5], ["F", "4c", 0.0684, 0.2799, 0.8536], ["F", "4c", 0.0703, 0.7468, 0.8361], ["F", "4c", 0.2214, 0.5678, 0.3412]], "relaxed_in": "r²SCAN", "starting_structure": "a calculated one from the Open Quantum Materials Database"}, "ground_state": {"method": "r²SCAN", "program": "dft", "energy_above_hull_meV_per_atom": 181, "magnetic_order": "ferrimagnetic"}, "notes_on_the_results": {"notes": ["The plasma frequency is 0.30 eV at 5° from c, 0.23 along b and 0.17 at 5° from the normal to the bc plane, with a root mean square of 0.24.", "The resistivity times λ is 492 × 10⁻¹⁶ Ω m² at 3° from c, 742 along b and 1500 at 3° from the normal to the bc plane, with a harmonic mean of 741. A product of over 999 isn't given as a value, since it is only rough, and the k-mesh's noise can make it far too low.", "The mean plasma frequency is 0.08 eV for the spin of the positive moments and 0.22 eV for the spin of the negative moments, which add in squares. In these sums the two spins have 0.00 and 0.08 states per eV and atom. With one relaxation time, the current's spin polarisation is 76%, in favour of the spin of the negative moments.", "A plasma frequency under 0.2 eV may be mostly the k-mesh's noise.", "In this method it has few carriers, whose number rests on a slight overlap of the bands, so these figures are only rough.", "The remaining notes are on the crystal's structure and ground state.", "The crystal's relaxation began in space group I4/m with 10 atoms in the primitive cell, and didn't keep that symmetry.", "With an open 4f shell on Yb, the crystal may really have a gap: in our tests r²SCAN left none in NaYbS₂, to which HSE06 gave 2.2 eV.", "Spin–orbit coupling takes the ground state's density of states at the Fermi level from 0.15 to 0.27 per eV per atom."]}, "run_times": {"this_property": ["r²SCAN single point with band energies, 7 runs (10 atoms, 8×8×8 k-mesh, spin-polarised): from 50 s (bands at 606 k-points) to 3.1 min (bands at 320 k-points) on 16 vCPUs, summing to 15 min.", "BoltzTraP2, band interpolation and Boltzmann transport, 3 runs (10 atoms, 3 bands): from 3 s (226 irreducible k-points) to 9 s (1,576 irreducible k-points) on 4 vCPUs (Intel Xeon), summing to 15 s.", "Together these used 4.0 vCPU-hours."]}}